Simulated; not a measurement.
{"formula": "YbMgTl2", "space_group": "Fm-3m", "property": "Bader charges", "method": {"name": "r²SCAN, with Bader's analysis of the density", "program": "our DFT code", "known_error": "In our tests on over 100 crystals, our DFT code's and VASP's mean charges of an element differed by 0.01 e in the median, and by about 0.3 e at most, in perchlorates, where our DFT code's match a calculation with all the electrons."}, "notes": ["A Bader charge is not an oxidation state: in a salt it's usually smaller, and in an alloy it also counts how the atoms share the space.", "Our own script averages the atoms' charges, and gives any maximum of the density on a bond between two like atoms of a non-metal or metalloid to those atoms.", "Electrons between the atoms, as in an electride, count as an atom's unless the density has a maximum there.", "The values leave out spin–orbit coupling.", "The remaining notes are on the crystal's structure and ground state.", "r²SCAN binds trivalent Yb too weakly, by about 0.6 eV for each Yb atom beyond its usual error, and divalent YbCl₂ by 0.4, in our tests against measurement. It also puts Yb's filled 4f levels too high, which narrows the gap of a compound of divalent Yb or closes it."], "values": {"mean_charges_e": {"Yb": 1.28, "Mg": 1.42, "Tl": -1.35}, "mean_basin_volumes_Å3": {"Yb": 18.0, "Mg": 8.7, "Tl": 37.0}}, "structure": {"cell": {"a": 7.385}, "sites": [["Yb", "4a", 0, 0, 0], ["Mg", "4b", 0.5, 0.5, 0.5], ["Tl", "8c", 0.25, 0.25, 0.25]], "relaxed_in": "r²SCAN", "starting_structure": "a calculated one from the Alexandria database"}, "ground_state": {"method": "r²SCAN", "program": "our DFT code", "energy_above_hull_meV_per_atom": 0, "magnetic_order": "none"}, "notes_on_the_results": {"notes": ["The remaining notes are on the crystal's structure and ground state.", "Spin–orbit coupling takes the ground state's density of states at the Fermi level from 0.29 to 0.40 per eV per atom."]}, "run_times": {"this_property": ["Our DFT code, r²SCAN single point with Bader charges (4 atoms, 13×13×13 k-mesh): 18 s on 4 vCPUs (Intel Xeon)."]}}